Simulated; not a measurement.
{"formula": "AuAsOSe", "space_group": "P2_1", "property": "refractive index and optical absorption", "method": {"name": "r²SCAN by independent particles, moved to HSE06's gap, without excitons, local fields, phonons or spin–orbit coupling", "program": "dft", "known_error": "In our tests on 54 crystals with direct gaps over 1.2 eV, it missed the refractive index measured below the gap by 3% on average, while Abbe numbers were about a quarter too high, and absorption near the edge was often only half the measured."}, "notes": ["If p, d or f levels of Au form a band edge, spin–orbit coupling mixes them, which can brighten a weak or forbidden transition, though not one that parity forbids, and can shrink the spread between polarisations.", "The onsets share the error of HSE06's gap. In our tests on 150 semiconductors to which it gave 1 to 4 eV, HSE06 missed the measured gap by 0.3 eV on average, and was up to about 1 eV too narrow in ionic ones.", "The remaining notes are on the crystal's structure and ground state.", "In our tests on compounds of Rh, Ir, Pd, Pt or Au with oxygen or a halogen, the gap in r²SCAN was typically 30 to 50% narrower than HSE06's, which may itself be too wide.", "With spin–orbit coupling a gap in r²SCAN is usually too narrow, so it needn't be nearer the real one than the gap without."], "caution": "Some of these results are doubtful; see the notes after them.", "structure": {"cell": {"a": 6.915, "b": 4.604, "c": 11.895, "beta": 98.19}, "sites": [["Au", "2a", 0.0568, 0, 0.1997], ["Au", "2a", 0.3457, 0.2112, 1], ["As", "2a", 0.1405, 0.6013, 0.4674], ["As", "2a", 0.4445, 0.3976, 0.6808], ["O", "2a", 0.0848, 0.2271, 0.4888], ["O", "2a", 0.2931, 0.6658, 0.601], ["Se", "2a", 0.2175, 0.1788, 0.7996], ["Se", "2a", 0.3591, 0.265, 0.2042]], "relaxed_in": "r²SCAN", "starting_structure": "a calculated one from the Open Quantum Materials Database"}, "values": {"refractive_index_at_long_wavelengths": 2.47, "electronic_permittivity": 6.11, "refractive_index_at_589_nm": 2.68, "refractive_index_at_589_nm_by_polarisation": {"along b": 2.53, "nearly perpendicular to the ab plane": 2.67, "at 3° from a": 2.82}, "birefringence_at_long_wavelengths": 0.212, "birefringence_at_589_nm": 0.287, "abbe_number": null, "onset_of_direct_absorption_at_1_per_μm_eV": 2.71, "onset_above_band_gap_eV": 0.16, "onset_of_direct_absorption_at_10_per_μm_eV": 3.12, "direct_absorption_at_589_nm_per_μm": 0, "efficiency_of_an_ideal_solar_cell_0.5_μm_thick_by_direct_absorption_percent": 7.5}, "ground_state": {"method": "r²SCAN", "program": "dft", "energy_above_hull_meV_per_atom": 90, "magnetic_order": "none"}, "notes_on_the_results": {"notes": ["Every transition is moved up by 0.59 eV, which makes the least direct gap 2.68 eV, as in HSE06. The band gap in HSE06 is 2.55 eV, and without phonons nothing is absorbed between the two.", "The transition across r²SCAN's least direct gap, at Γ, is weak: its Kane energy 2|p|²/m is 0.37 eV, as a mean over polarisations. The first transition at that point whose mean Kane energy is 1 eV or more lies 0.46 eV higher.", "Some polarisation reaches 1 per μm at 2.68 eV, and at 3.04 eV all of them do, a spread of 0.35 eV. The first polarisation lies along a and the last along b, 90° apart.", "Up to 10 eV, the mean ε₂, smoothed by 0.1 eV, has a peak of 9.4 at 4.7 eV.", "The mean index rises by 0.2089 from 656 to 486 nm, for an Abbe number of 8.0, which doesn't count, since the crystal absorbs at or near those wavelengths.", "Sunlight (AM1.5G) offers 5.6 mA/cm² above the band gap of 2.55 eV, of which a film 500 nm thick on a mirror, with no reflection at its front, absorbs 3.6 by direct transitions. With only the radiative loss of a perfect absorber with that gap, a film's efficiency would be 7.5%.", "Spin–orbit coupling, which is left out, narrows the least direct gap by 0.09 eV, and may move the onsets by as much.", "The remaining notes are on the crystal's structure and ground state.", "The crystal's relaxation moved far from the starting structure."]}, "run_times": {"this_property": ["HSE06 single point with band energies (16 atoms, 30 k-points, bands at 7 k-points): 60 s on 16 vCPUs (AMD EPYC).", "r²SCAN single point with independent-particle optics (16 atoms, 48 k-points, 24-point k-mesh for the optics, 182 bands, k·p interpolation between the k-points): 1.7 min on 4 vCPUs (AMD EPYC).", "r²SCAN single point with independent-particle optics (16 atoms, 48 k-points, 1 k-point for the optics, 28 empty bands): 50 s on 4 vCPUs (AMD EPYC).", "Together these used 26 vCPU-minutes."]}}